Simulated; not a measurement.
{"formula": "Cs3KTh2S6", "space_group": "C2/m", "property": "spin–orbit splittings at the band edges", "method": {"name": "r²SCAN with spin–orbit coupling", "program": "dft", "known_error": "In our tests on 11 semiconductors with no atom heavier than tellurium, r²SCAN's split-off energies were typically 5% under the measured ones (in Carrier and Wei, arXiv:cond-mat/0403409), while its gaps are usually too narrow, and its spin splittings have had only one test against measurement (Sakano et al., arXiv:1205.3005)."}, "notes": ["The bands, and so the gap, were made self-consistent with spin–orbit coupling, with no atom moved.", "The crystal has an inversion, which with time reversal keeps every level twofold, so no band's spins are split.", "Coordinates of k are in the reciprocal axes of the conventional cell.", "The remaining notes are on the crystal's structure and ground state.", "The gap in r²SCAN+rVV10 is typically 20 to 30% too narrow, by our tests."], "structure": {"cell": {"a": 20.28, "b": 4.277, "c": 9.487, "beta": 108.57}, "sites": [["Cs", "2a", 0, 0, 0], ["Cs", "4i", 0.348, 0, 0.6728], ["K", "2c", 0, 0, 0.5], ["Th", "4i", 0.3334, 0, 0.1724], ["S", "4i", 0.1731, 0, 0.64], ["S", "4i", 0.1821, 0, 0.041], ["S", "4i", 0.4695, 0, 0.2465]], "relaxed_in": "r²SCAN+rVV10", "starting_structure": "a calculated one from the Alexandria database"}, "values": {"r²SCAN_gap_without_the_coupling_eV": 2.38, "r²SCAN_gap_with_the_coupling_eV": 2.35, "valence_top_at": "zone-boundary point k = (1, 0, 0)", "conduction_bottom_at": "zone-boundary point k = (1, 0, 0)", "valence_spin_splitting_meV": 0, "valence_spin_splitting_coefficient_α_eV_Å": 0, "conduction_spin_splitting_meV": 0, "conduction_spin_splitting_coefficient_α_eV_Å": 0}, "ground_state": {"method": "r²SCAN+rVV10", "program": "dft", "energy_above_hull_meV_per_atom": 14, "magnetic_order": "none"}, "notes_on_the_results": {"notes": ["Without the coupling, neither edge is a threefold level that lies clear of the other bands, so no split-off energy is given."]}, "run_times": {"this_property": ["r²SCAN single point, 2 runs (12 atoms): 14 s (24 k-points) and 33 s (108 k-points) on 4 vCPUs (Intel Xeon).", "r²SCAN single point with band energies (12 atoms, 24 k-points, bands at 65 k-points): 10 s on 16 vCPUs (Intel Xeon).", "r²SCAN single point with band energies (12 atoms, 24 k-points, bands at 5 k-points): 13 s on 4 vCPUs (Intel Xeon).", "r²SCAN+SOC single point with band energies (12 atoms, 24 k-points, with a search for the band edges over many further k-points): 18 s on 16 vCPUs (Intel Xeon).", "Together these used 11 vCPU-minutes."]}}